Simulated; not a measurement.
{"formula": "YPdSb", "space_group": "F-43m", "property": "self-trapping of a carrier as a small polaron", "of": {"carrier": "electron"}, "method": {"name": "r²SCAN supercell at one k-point, searched from several distortions in PBEsol, with the carrier's self-interaction avoided by taking its energy from an orbital of the distorted, neutral cell and its forces from a run with a twentieth of it", "program": "VASP 6.6.1, with our DFT code for the permittivities", "known_error": "In 34 cases in oxides and halides, of which only three were free holes, it agreed with measurement on whether a carrier traps itself."}, "notes": ["A starting distortion around a single atom was calculated for Pd and Y, and for no other element.", "The values leave out spin–orbit coupling."], "caution": "The crystal's structure or ground state is in some doubt; see the notes after the results.", "values": {"trapping_energy_eV": 0.0}, "structure": {"cell": {"a": 6.575}, "sites": [["Y", "4a", 0, 0, 0], ["Pd", "4c", 0.25, 0.25, 0.25], ["Sb", "4b", 0.5, 0.5, 0.5]], "relaxed_in": "r²SCAN", "starting_structure": "a calculated one from the Materials Project"}, "ground_state": {"method": "r²SCAN", "program": "our DFT code", "energy_above_hull_meV_per_atom": 0, "magnetic_order": "none"}, "notes_on_the_results": {"notes": ["The supercell has 48 atoms, and its images lie 11.4 Å apart. In that cell, at one mean-value k-point, away from Γ, VASP relaxed two starting distortions with PBEsol, in which none bound the electron, and then the likeliest of them with r²SCAN. In r²SCAN, at that k-point, the undistorted cell's lowest empty orbital is 52% on Pd, 40% on Y and 8% on Sb, counting only what lies within spheres about the atoms, which would miss much of it if it is s-like.", "No self-trapped electron was found. From the likeliest starting structure it spread too far to count as localised in both functionals, even when the forces that it exerts on the atoms were artificially increased. So the trapping energy is given as 0. A large polaron, wider than the cell, isn't ruled out.", "The remaining notes are on the crystal's structure and ground state.", "Without spin–orbit coupling, a narrow gap in r²SCAN of a compound of Sb, Te, Hg or Tl can be too wide as well as too narrow."]}, "run_times": {"this_property": ["Our DFT code, r²SCAN single point (3 atoms, 5×5×5 k-mesh): 2 s on 4 vCPUs (AMD EPYC 9R45).", "Our DFT code, r²SCAN DFPT Γ-point phonons, permittivity and Born charges with their ground state (3 atoms, 7×7×7 k-mesh, further k-points of its own for the field's response): 26 s on 4 vCPUs (AMD EPYC)."]}}